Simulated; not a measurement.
{"formula": "KCu3Te2", "space_group": "C2/m", "property": "Seebeck coefficient against doping and temperature", "of": {"carriers": "holes"}, "method": {"name": "Boltzmann equation at a constant relaxation time, on r²SCAN's bands with spin–orbit coupling", "program": "The DFT code and BoltzTraP2 26.3.1", "known_error": "In our tests on 18 doped crystals with gaps under 1 eV in r²SCAN, it missed 76 measured coefficients by 24 μV/K in the median, and nine in ten by under 100. Our checks add no k-points between the lines that a note describes, so a value can occasionally be off by several times what they show, above all where many bands cross near an edge, as in a supercell."}, "notes": ["Each mass is that of one parabolic band with as many holes and the same conductivity or Seebeck coefficient. Those are of the holes alone, and count the undoped crystal's own among them.", "While one sign of carrier conducts, the coefficient depends on how the relaxation time changes with energy, and not on its length. The second set of values has scattering in proportion to the density of states, which in doped crystals missed measurements by more, nearly always falling short, and sometimes had the wrong sign.", "The highest power factor is sought among the dopings of 10¹⁷ to 10²¹ per cm³ that give the coefficient the carriers' own sign, and leave the Fermi level within 0.5 eV of the gap.", "Doping only moves the Fermi level in the static crystal's bands, which is crude at 10²¹ per cm³. Phonon drag and polarons are left out, and whether the crystal can be so doped or so heated isn't calculated.", "The remaining notes are on the crystal's structure and ground state.", "r²SCAN puts Cu's and Ag's filled d levels too high, so such a compound's gap is typically 0.6 to 1.1 eV too narrow, and can close."], "caution": "Some of these results are doubtful; see the notes after them.", "values": {"net_doping_per_cm3": [1e+18, 1e+19, 1e+20, 1e+21], "seebeck_coefficient_microvolt_per_K": {"300 K": [520, 323, 138, 32], "600 K": [597, 400, 206, 61], "900 K": [null, 443, 252, 88]}, "seebeck_coefficient_with_scattering_by_density_of_states_microvolt_per_K": {"300 K": [478, 283, 113, -6], "600 K": [null, 362, 170, 14], "900 K": [null, null, 208, 41]}, "seebeck_coefficient_by_axis_microvolt_per_K": {"best conducting": {"300 K": [521, 324, 139, 32], "600 K": [599, 401, 208, 61], "900 K": [null, 447, 253, 87]}, "second": {"300 K": [null, null, null, 19], "600 K": [null, null, null, 57], "900 K": [null, null, null, 116]}, "third": {"300 K": [null, null, null, 72], "600 K": [null, null, null, 80], "900 K": [null, null, null, 98]}}, "conductivity_over_relaxation_time_1e18_per_ohm_m_s": {"300 K": [0.064, 0.64, 5.9, 36], "600 K": [0.054, 0.54, 5.1, 34], "900 K": [null, 0.46, 4.4, 32]}, "conductivity_over_relaxation_time_by_axis_1e18_per_ohm_m_s": {"best conducting": {"300 K": [0.17, 1.7, 16, 100], "600 K": [0.15, 1.5, 14, 97], "900 K": [null, 1.3, 12, 90]}, "second": {"300 K": [null, null, null, 4.6], "600 K": [null, null, null, 4.8], "900 K": [null, null, null, 5.2]}, "third": {"300 K": [null, null, null, 1.2], "600 K": [null, null, null, 1.2], "900 K": [null, null, null, 1.0]}}, "undoped_seebeck_coefficient_microvolt_per_K": {"600 K": null, "900 K": null}, "undoped_seebeck_coefficient_with_scattering_by_density_of_states_microvolt_per_K": {"600 K": -645, "900 K": null}, "undoped_seebeck_coefficient_by_axis_microvolt_per_K": {"best conducting": {"600 K": null, "900 K": null}, "second": {"600 K": null, "900 K": null}, "third": {"600 K": null, "900 K": null}}, "undoped_conductivity_over_relaxation_time_1e18_per_ohm_m_s": {"600 K": null, "900 K": null}, "undoped_conductivity_over_relaxation_time_by_axis_1e18_per_ohm_m_s": {"best conducting": {"600 K": null, "900 K": null}, "second": {"600 K": null, "900 K": null}, "third": {"600 K": null, "900 K": null}}, "undoped_carriers_of_each_sign_per_cm3": {"600 K": 1.2e+16, "900 K": 4.2e+17}, "fermi_level_below_the_valence_band_top_eV": {"300 K": [-0.09, -0.03, 0.05, 0.26], "600 K": [-0.24, -0.12, 0.01, 0.25], "900 K": [-0.4, -0.23, -0.05, 0.23]}, "conductivity_mass_in_electron_masses": {"300 K": [0.44, 0.44, 0.48, 0.78], "600 K": [0.52, 0.53, 0.55, 0.82], "900 K": [null, 0.61, 0.64, 0.88]}, "seebeck_mass_in_electron_masses": {"300 K": [1.2, 1.2, 1.2, 1.1], "600 K": [1.1, 1.1, 1.1, 1.0], "900 K": [null, 1.1, 1.1, 1.0]}, "highest_power_factor_over_relaxation_time_1e10_W_per_m_K2_s": {"300 K": 11, "600 K": 23, "900 K": null}, "doping_at_that_power_factor_per_cm3": {"300 K": 7e+19, "600 K": 2e+20, "900 K": null}, "seebeck_coefficient_at_that_power_factor_microvolt_per_K": {"300 K": 161, "600 K": 167, "900 K": null}, "gap_of_these_bands_eV": 0.82}, "structure": {"cell": {"a": 16.455, "b": 4.233, "c": 8.694, "beta": 111.02}, "sites": [["K", "4i", 0.1312, 0, 0.0438], ["Cu", "4i", 0.0863, 0, 0.4147], ["Cu", "4i", 0.3004, 0, 0.5227], ["Cu", "4i", 0.4173, 0, 0.4094], ["Te", "4i", 0.2034, 0, 0.6993], ["Te", "4i", 0.4782, 0, 0.7513]], "relaxed_in": "r²SCAN", "starting_structure": "a measured one from the Crystallography Open Database"}, "ground_state": {"method": "r²SCAN", "program": "dft", "energy_above_hull_meV_per_atom": 20, "magnetic_order": "none"}, "notes_on_the_results": {"notes": ["The undoped crystal's own electrons and holes change the coefficient by 10 μV/K or more up to 10¹⁸ per cm³ at 900 K, and the second set's often at heavier doping and lower temperature too. Those values hang on the gap, and on giving electrons and holes the same relaxation time. r²SCAN usually makes a gap too narrow. HSE06 gives these bands a gap of 1.28 eV.", "The bands have a gap of 0.82 eV, against a gap of 0.88 eV without spin–orbit coupling.", "Within 0.3 eV of their top, the valence bands have maxima at Γ (one valley) and at the zone-boundary point k = (1, 0, −0.5) (one valley, 0.23 eV lower). Here k is in the reciprocal axes of the conventional cell. Valleys with a barrier of under 15 meV between them count as one. Where two bands cross, the interpolation can make the crossing look like a valley.", "The sums count the calculated bands' states within 1.2 eV of the band edges, with BoltzTraP2's limit on the Fermi function's argument (fd._FD_XMAX) set to 60. For the second set, our script finds the mean squared velocity at each energy in bins of 0.005 meV, on up to eight randomly shifted k-meshes.", "BoltzTraP2 interpolated the bands from 2,627 k-points that symmetry leaves distinct, and misses further points near the edges by about 1 meV. The crystal's lattice planes lie up to 8.1 Å apart, so each k-point near a band edge was put on a line of 16 across the zone, at right angles to those planes. As a check, the sums were repeated with lines of half as many, and with a Fourier series that is smoother from one line to the next, each time with other random shifts. That changes the given tables of Seebeck coefficients and conductivities by 5% or less, with a coefficient's size taken as at least 86 μV/K and at most 500. Any that it changes by over 5%, or doesn't give, is null, as is an axis's coefficient wherever its conductivity is. So is any mass or power factor that rests on one, or itself changes by over 10%, or whose best doping isn't settled.", "The undoped values hang on the gap, and the coefficient above all on the assumption that electrons and holes have the same relaxation time. At 600 K they hold only for a perfect crystal, since a real one's defects can outnumber so few carriers. At 300 K so few carriers cross the gap that they aren't given.", "The values without an axis are for grains of all orientations side by side. In so low a symmetry the axes are the conductivity's principal ones, which are found anew at each doping and temperature. It can conduct under 5% as well along the second and along the third as it does at best, so the coefficient there is of little use, and a few carriers of the other sign can set it."]}, "run_times": {"this_property": ["r²SCAN+SOC single point with band energies, 4 runs (12 atoms, 80 k-points): from 16 s (bands at 23 k-points) to 37 s (bands at 121 k-points) on 16 vCPUs, summing to 2.0 min.", "r²SCAN+SOC single point with band energies, 12 runs (12 atoms, 80 k-points): from 70 s to 5.5 min (both of those: bands at 196 k-points) on 16 vCPUs (Intel Xeon), summing to 37 min.", "BoltzTraP2, band interpolation and Boltzmann transport (12 atoms, 9 bands, 2,627 irreducible k-points): 2.6 min on 16 vCPUs (AMD EPYC).", "BoltzTraP2, band interpolation and Boltzmann transport, 2 runs (12 atoms, 9 bands): 50 s (1,323 irreducible k-points) and 54 s (2,627 irreducible k-points) on 4 vCPUs (Intel Xeon).", "BoltzTraP2, band interpolation and search for valleys (12 atoms, 9 bands, 283 irreducible k-points): 9 s on 4 vCPUs (Intel Xeon).", "Together these used 11 vCPU-hours."]}}